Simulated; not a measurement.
{"material": "amorphous B₄₈Al₂₉P₁₄Si₉ oxide", "nominal_atomic_percent": {"Al": 10.8, "B": 17.88, "O": 62.76, "P": 5.21, "Si": 3.35}, "how_its_cells_were_made": "The learned potential PET-MAD-S 1.6 cooled 6 melts of about 100 atoms (starting temperature 3400 to 4000 K) at 94 to 110 K/ps, with its pressure corrected to DFT's, to 45% of their starting temperature, and then to 300 K in a few ps. VASP, in r²SCAN+rVV10 without spin, then relaxed each glass's atoms and volume at 0 K. Springs kept the hot anions from pairing. So fast a quench leaves more disorder than a real glass has, and the composition may really crystallise or unmix.", "cell": "Number 1 of 6. One cell's values scatter about the glass's.", "atoms_in_the_cell": {"Al": 11, "B": 18, "O": 62, "P": 5, "Si": 3}, "structure": {"method": "A learned potential's quench, last relaxed in r²SCAN+rVV10 by our DFT code.", "cubic_cell_side_angstrom": 10.823, "positions_angstrom": {"Al": [[4.39, 0.45, 8.0], [4.01, 10.01, 5.26], [6.24, 5.64, 5.06], [8.58, 2.15, 7.38], [7.67, 2.12, 0.97], [0.19, 5.06, 3.43], [2.53, 10.17, 2.43], [1.88, 5.55, 1.3], [8.78, 8.33, 6.97], [3.93, 3.89, 7.24], [4.75, 5.9, 9.08]], "B": [[6.12, 0.94, 10.07], [8.93, 5.81, 5.71], [1.84, 4.43, 5.58], [4.64, 5.42, 1.02], [5.15, 2.93, 9.01], [10.35, 1.37, 9.33], [3.57, 1.7, 3.65], [9.52, 3.55, 4.96], [1.59, 7.68, 2.51], [5.05, 3.51, 4.66], [6.1, 3.97, 2.39], [0.6, 7.91, 0.28], [9.47, 6.91, 1.72], [10.75, 8.8, 8.8], [4.95, 9.19, 2.7], [1.16, 0.74, 0.25], [6.33, 0.75, 6.1], [0.4, 5.48, 9.52]], "O": [[7.01, 1.51, 6.94], [0.73, 8.45, 9.86], [1.75, 8.79, 3.21], [0.95, 4.1, 1.96], [3.03, 2.42, 2.64], [9.41, 7.0, 6.07], [0.61, 9.49, 7.73], [9.88, 5.12, 9.78], [9.02, 9.8, 5.96], [5.22, 6.75, 5.93], [1.25, 4.07, 4.44], [2.34, 9.77, 5.93], [2.43, 7.87, 7.61], [2.92, 10.34, 8.27], [1.82, 5.82, 5.93], [1.55, 2.04, 0.51], [9.37, 2.74, 5.98], [4.54, 2.3, 4.41], [0.66, 5.92, 8.25], [6.14, 8.64, 2.15], [8.23, 7.58, 1.82], [6.95, 0.12, 4.97], [4.67, 9.01, 6.72], [7.05, 8.31, 6.77], [5.78, 2.35, 10.02], [5.54, 0.09, 9.21], [5.86, 4.89, 1.44], [9.27, 0.43, 4.02], [5.09, 4.13, 5.87], [8.29, 3.57, 0.11], [3.22, 0.39, 3.88], [9.49, 3.12, 3.65], [5.48, 7.27, 8.35], [1.53, 10.58, 1.08], [7.69, 5.29, 5.9], [6.88, 6.84, 3.82], [3.32, 5.49, 8.05], [2.47, 3.55, 6.39], [0.35, 0.5, 9.97], [4.85, 9.12, 4.05], [1.32, 5.48, 10.47], [9.73, 5.88, 2.49], [9.82, 4.93, 5.01], [4.08, 9.69, 1.83], [4.64, 6.17, 10.72], [9.14, 1.47, 1.63], [4.23, 2.28, 8.16], [1.39, 6.4, 2.93], [9.49, 8.48, 8.55], [10.21, 7.55, 0.76], [8.06, 9.09, 3.75], [8.4, 3.56, 8.45], [7.07, 0.71, 0.15], [1.74, 7.65, 1.07], [3.51, 5.16, 1.68], [5.74, 4.34, 3.76], [4.97, 0.49, 6.25], [5.27, 4.24, 8.62], [6.67, 2.78, 2.24], [0.6, 1.6, 2.96], [9.54, 1.04, 8.31], [10.36, 2.72, 9.79]], "P": [[9.19, 3.74, 9.74], [5.61, 7.84, 6.94], [2.11, 9.39, 7.38], [8.34, 10.29, 4.73], [7.26, 7.96, 2.92]], "Si": [[2.01, 6.29, 7.44], [9.81, 1.65, 3.02], [1.53, 2.59, 2.03]]}}, "density": {"method": "The volume that VASP's r²SCAN+rVV10 gave after the learned potential's quench.", "known_error": "It was 4% from the measured density (root mean square) in 45 oxide glasses and dense films.", "g_per_cm3": 2.26}, "thermal_conductivity": {"method": "Calculated by the harmonic theory of Allen and Feldman, in r²SCAN+rVV10 without spin, by our plane-wave PAW DFT code. That relaxed the cell's atoms again at its volume, to 0.003 eV/Å, and found its force constants by perturbation theory, at 500 eV and Γ. They were interpolated to 4×4×4 wavevectors, with the long-ranged forces of the Born charges. A mode's diffusivity sums its couplings to the others by the heat flux, and we gave that sum's delta function a Gaussian's standard deviation of 1.8 meV, which is four spacings of the lower half of the modes. The modes have Bose–Einstein statistics, and the structure is frozen at every temperature. Anharmonicity, the long free paths of sound waves, any electrons' heat and a film's interfaces are left out.", "known_error": "It usually reads low, and it failed its check on films. For about 55 bulk oxide glasses at room temperature, it gave a median 0.8 of the measured value, and 0.65 to 1.1 for eight in ten. About a quarter of those were measured as diffusivities, which we multiplied by our own heat capacities. For 19 oxide and nitride films the median was 0.8 too, but that range was 0.5 to 1.6, and it predicted the changes between one laboratory's films no better than assuming none. In–Zn and In–Ga–Zn oxides read 0.45 to 0.75, and no oxide of Hf or Zr could be checked. Other temperatures are nearly unchecked, and the cold values can be much lower still, as Si₃N₄'s was at 100 K.", "at_300_k_w_per_m_k": 0.727, "along_x_y_and_z_at_300_k_w_per_m_k": [0.679, 0.728, 0.773], "by_temperature_w_per_m_k": {"100 K": 0.36, "150 K": 0.497, "200 K": 0.596, "250 K": 0.67, "300 K": 0.727, "400 K": 0.807, "500 K": 0.86, "600 K": 0.897}}, "dielectric_response": {"method": "Perturbation theory in r²SCAN+rVV10 by our DFT code, on a shifted 2×2×2 mesh, with the ions' part from the harmonic modes at Γ. One soft mode can dominate that part in a cell.", "known_error": "These weren't themselves checked against measurements. In 356 oxide cells both constants were a median 2% above those of a method in VASP, whose static constant erred by about 25% against measured oxides. That one was 1.6 to 1.8 times too high for five of nine films with much La or Zr, and only 0.4 to 0.6 of the four highest measured constants, those of Nb₂O₅, SrTa₂O₆, LaLuO₃ and a bismuth borate.", "electronic_dielectric_constant": 2.27, "static_dielectric_constant": 4.55, "mean_born_charges_e": {"Al": 2.8, "B": 2.15, "O": -1.57, "P": 3.65, "Si": 3.26}}, "run_times": ["r²SCAN+rVV10 relaxation, perturbation theory with a field and Allen–Feldman sums in our DFT code (99 atoms): 398 s on 16 vCPUs (AMD EPYC)."]}